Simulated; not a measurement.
{"formula": "Cs3LaBi2Te6", "space_group": "C2/m", "property": "relaxed structure and formation energy", "method": {"name": "r²SCAN+rVV10", "program": "dft"}, "notes": ["A learned potential took the relaxation's first steps, and DFT finished it. No distortion of lower symmetry was looked for, except any that an order of spins or orbitals brings, so the crystal may be unstable against one.", "The values with spin–orbit coupling rest on a further run, with no atom moved. All the others leave it out. In our tests on four compounds of Pb, formation energies lay 0.12 eV per atom below measured enthalpies on average without the coupling, and 0.03 below with it.", "The hull is built from a list of measured and predicted phases of these elements, in the same method. Most of those were relaxed by a learned potential and then loosely by DFT, which in a few left the potential's cell as it was.", "Without spin–orbit coupling, which lowers free atoms of Tl, Pb, Bi and Po, the cohesive energy is too high.", "A label such as Cs1 counts that element's sites, in the structure's order.", "The formation energy is relative to bcc Cs, double hcp La, rhombohedral Bi and trigonal Te.", "Our list of phases has no other structure of this formula, so none was compared.", "Without spin–orbit coupling, the gap in r²SCAN+rVV10 of a compound of Pb, Bi or Po can be far wider than the real one, as it is in PbTe and Bi₂Te₃.", "With spin–orbit coupling a gap in r²SCAN+rVV10 is usually too narrow, so it needn't be nearer the real one than the gap without."], "structure": {"cell": {"a": 8.033, "b": 13.914, "c": 9.266, "beta": 106.81}, "sites": [["Cs", "2a", 0, 0, 0], ["Cs", "4g", 0, 0.3361, 0], ["La", "2d", 0, 0.5, 0.5], ["Bi", "4h", 0, 0.1669, 0.5], ["Te", "4i", 0.224, 0, 0.6951], ["Te", "8j", 0.2362, 0.3295, 0.6966]], "relaxed_in": "r²SCAN+rVV10", "before_relaxation": {"source": "a calculated one from the Alexandria database", "space_group": "C2/m", "cell": {"a": 8.143, "b": 14.102, "c": 9.344, "beta": 106.9}, "sites": [["Cs", "2a", 0, 0, 0], ["Cs", "4g", 0, 0.3344, 0], ["La", "2d", 0, 0.5, 0.5], ["Bi", "4h", 0, 0.1667, 0.5], ["Te", "4i", 0.2247, 0, 0.6935], ["Te", "8j", 0.2347, 0.3301, 0.694]]}}, "values": {"formation_energy_eV_per_atom": -1.074, "energy_above_hull_meV_per_atom": 7, "cohesive_energy_eV_per_atom": 3.3, "band_gap_eV": 2.13, "gap_is_direct": false, "least_direct_gap_eV": 2.22, "density_g_per_cm3": 5.77, "volume_Å3_per_atom": 41.31, "magnetic_order": "none", "formation_energy_with_spin_orbit_eV_per_atom": -1.028, "band_gap_with_spin_orbit_eV": 1.41, "least_direct_gap_with_spin_orbit_eV": 1.53, "dimensions_of_bonding": 3, "is_polar": false, "nearest_neighbours_Å": {"Bi–Te": 3.17, "La–Te": 3.24, "Cs–Te": 3.76}, "neighbours": {"Cs1": "6 Te (2 at 3.76 and 4 at 3.82 Å)", "Cs2": "6 Te (2 at 3.78, 2 at 3.80 and 2 at 3.82 Å) [CsTe₆ octahedron, angles 74 to 106°]", "La": "6 Te (2 at 3.24 and 4 at 3.25 Å) [LaTe₆ octahedron, angles 86 to 94°]", "Bi": "6 Te at 3.17 Å [BiTe₆ octahedron, angles 86 to 93°]", "Te1": "2 Bi at 3.17 Å, 1 La at 3.24 Å and 3 Cs (1 at 3.76 and 2 at 3.80 Å)", "Te2": "2 Bi at 3.17 Å, 1 La at 3.25 Å and 3 Cs (1 at 3.78 and 2 at 3.82 Å)"}, "lowest_mixture_of_other_formulas": [{"formula": "CsBiTe2", "space_group": "R-3m", "share_of_atoms": 0.667, "formation_energy_eV_per_atom": -0.742, "structure_is_by_analogy": true}, {"formula": "CsLaTe2", "space_group": "R-3m", "share_of_atoms": 0.333, "formation_energy_eV_per_atom": -1.759, "structure_is_by_analogy": true}], "energy_above_that_mixture_meV_per_atom": 7}, "notes_on_the_results": {"notes": ["Through its 6 Te, La shares edges with 6 Bi. Through its 6 Te, Bi shares edges with 3 La and 3 Bi. That count leaves out Cs.", "No moments survive from a start with parallel spins.", "The band gap is indirect, from the zone-boundary point k = (0, 1, 0.5) to the zone-boundary point k = (0, 0, 0.5). The least direct gap lies at the zone-boundary point k = (0, 0, 0.5). Here k is in the reciprocal axes of the conventional cell."], "on_the_method": {"known_error": "On compounds with a large volume per atom in our tests, it missed measured formation enthalpies by 0.06 eV per atom and volumes by 1.7% on average. Its competing phases and elements may have used any of our builds. Put on one zero, their energies agreed within 0.13 meV per atom in nine of ten, but about one magnetic run in fifty ended in another state."}}, "run_times": {"relaxation_and_ground_state": ["The learned potential PET-MAD, first guess at the structure, which DFT may not use (12 atoms): 14 s on 4 vCPUs (AMD EPYC).", "r²SCAN+rVV10 single point, 2 runs (12 atoms): 18 s (18 k-points) and 42 s (3×3×3 k-mesh, spin-polarised) on 4 vCPUs (Intel Xeon).", "r²SCAN+rVV10 relaxation, 2 runs (12 atoms): 16 s (3×3×3 k-mesh, 6 steps) and 26 s (100 k-points, 2 steps) on 16 vCPUs (Intel Xeon).", "r²SCAN+rVV10 single point with band energies, 2 runs (12 atoms, 3×3×3 k-mesh): 18 s (bands at 48 k-points) and 22 s (bands at 58 k-points) on 16 vCPUs (Intel Xeon).", "r²SCAN+rVV10+SOC single point with band energies, 2 runs (12 atoms, 18 k-points): 17 s (with a search for the band edges over many further k-points) and 23 s (bands at 10 k-points) on 16 vCPUs.", "Together these used 37 vCPU-minutes."]}}